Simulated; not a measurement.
{"formula": "FeRuP", "space_group": "Pnma", "property": "magnetic moments under pressure", "method": {"name": "r²SCAN, from cells of slightly less and more volume with the shape and atoms relaxed, at 0 K", "program": "dft", "known_error": "In our tests of r²SCAN on three strongly magnetic metals, the net moment's fall with pressure was within 12% of the measured one in two of them, but three times too small in YFe₂, and in 29 crystals whose d ln m/d ln V was 1 or more, another meta-GGA found no magnetic order in half, and typically differed by a factor of two in the rest."}, "notes": ["The remaining notes are on the crystal's structure and ground state.", "r²SCAN puts the magnetic metals Cr, Fe and Co too low in energy beside many of their compounds, so one that has been made can seem unstable, most of all where that element is among its competing phases.", "r²SCAN can give a metal moments that are too large, or that the real one lacks, and can choose the wrong order."], "caution": "The crystal's structure or ground state is in some doubt; see the notes after the results.", "values": {"log_moment_slope_with_log_volume": 2.81, "hydrostatic_bulk_modulus_GPa": 211}, "structure": {"cell": {"a": 5.712, "b": 3.748, "c": 6.612}, "sites": [["Fe", "4c", 0.1401, 0.25, 0.0683], ["Ru", "4c", 0.0173, 0.25, 0.6676], ["P", "4c", 0.2577, 0.25, 0.3846]], "relaxed_in": "r²SCAN", "starting_structure": "a calculated one from the Open Quantum Materials Database"}, "ground_state": {"method": "r²SCAN", "program": "dft", "energy_above_hull_meV_per_atom": 33, "magnetic_order": "antiferromagnetic"}, "notes_on_the_results": {"notes": ["With 2% less and more volume (steps of 0.02 in ln V), and the shape and atoms relaxed, in the same magnetic order, the pressure changes by +4.51 and −3.94 GPa, which is a bulk modulus of 211 GPa. Each 1% of volume changes a by 0.26%, b by 0.40% and c by 0.34%.", "The integral of the spin density's size, which is 0.74 μB per atom, changes by −5.54% when squeezed and by +5.70% when stretched, so d ln m/d ln V is 2.81.", "The remaining notes are on the crystal's structure and ground state.", "In its magnetic order, a distortion strains the crystal by up to 0.7% and shifts atoms by up to 0.01 Å, which is averaged out in the structure that is given."]}, "run_times": {"this_property": ["r²SCAN relaxation in a fixed cell, 7 runs (24 atoms, 320 k-points, spin-polarised): from 51 s (2 steps) to 6.2 min (6 steps) on 16 vCPUs, summing to 15 min."]}}